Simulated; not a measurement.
{"formula": "YbZr2Ru3", "space_group": "P4/mmm", "property": "relaxed structure and formation energy", "method": {"name": "r²SCAN", "program": "our DFT code", "known_error": "On alloys and other crystals with few anions or none in our tests, it missed measured formation enthalpies by 0.05 eV per atom and volumes by 1.5% on average. Its competing phases and elements may have used any of our builds. Put on one zero, their energies agreed within 0.13 meV per atom in nine of ten, but about one magnetic run in fifty ended in another state."}, "notes": ["A learned potential took the relaxation's first steps, and DFT finished it. No distortion of lower symmetry was looked for, except any that an order of spins or orbitals brings, so the crystal may be unstable against one.", "The values with spin–orbit coupling rest on a further run, with no atom moved and the spins started along c. All the others leave it out. In our tests on six compounds, our DFT code and VASP differed by 0.01 eV per atom on average in the coupling's effect on the formation energy.", "The hull is built from a list of measured and predicted phases of these elements, in the same method. Most of those were relaxed by a learned potential and then loosely by DFT, which in a few left the potential's cell as it was.", "In our tests the cohesive energies of 22 transition metals missed by 0.4 eV per atom on average, and a compound carries its elements' errors in proportion.", "The states at the Fermi level are averaged over about 0.1 eV.", "A label such as Ru1 counts that element's sites, in the structure's order.", "Our list of phases has no other structure of this formula, so none was compared.", "r²SCAN binds trivalent Yb too weakly, by about 0.6 eV for each Yb atom beyond its usual error, and divalent YbCl₂ by 0.4, in our tests against measurement. It also puts Yb's filled 4f levels too high, which narrows the gap of a compound of divalent Yb or closes it.", "r²SCAN can give a metal moments that are too large, or that the real one lacks, and can choose the wrong order."], "caution": "Some of these results are doubtful; see the notes after them.", "values": {"formation_energy_eV_per_atom": -0.551, "energy_above_hull_meV_per_atom": 3, "cohesive_energy_eV_per_atom": 5.93, "band_gap_eV": 0.0, "states_at_fermi_level_per_eV_per_atom": 0.82, "unenhanced_sommerfeld_coefficient_mJ_per_K2_per_mol_of_atoms": 1.94, "density_g_per_cm3": 10.27, "volume_Å3_per_atom": 17.76, "magnetic_order": "antiferromagnetic", "kind_of_order_is_decided_in_this_method": false, "net_moment_μB_per_formula_unit": 0.0, "formation_energy_with_spin_orbit_eV_per_atom": -0.57, "band_gap_with_spin_orbit_eV": 0.0, "states_at_fermi_level_with_spin_orbit_per_eV_per_atom": 0.89, "dimensions_of_bonding": 3, "is_polar": false, "nearest_neighbours_Å": {"Zr–Ru": 2.76, "Yb–Ru": 2.94}, "neighbours": {"Yb": "8 Ru at 2.94 Å, 4 Yb at 3.27 Å and 2 Zr at 3.32 Å", "Zr": "8 Ru (4 at 2.76 and 4 at 2.84 Å), 5 Zr (4 at 3.27 and 1 at 3.31 Å) and 1 Yb at 3.32 Å", "Ru1": "8 Zr at 2.84 Å and 6 Ru (2 at 3.16 and 4 at 3.27 Å)", "Ru2": "4 Zr at 2.76 Å, 4 Yb at 2.94 Å and 5 Ru (1 at 3.16 and 4 at 3.27 Å)"}, "lowest_mixture_of_other_formulas": [{"formula": "YbZr4Ru5", "space_group": "P4/mmm", "share_of_atoms": 0.833, "formation_energy_eV_per_atom": -0.628, "structure_is_by_analogy": true}, {"formula": "YbRu2", "space_group": "P6_3/mmc", "share_of_atoms": 0.1, "formation_energy_eV_per_atom": -0.192, "structure_is_from": "the Materials Project"}, {"formula": "Yb3Ru", "space_group": "Pnma", "share_of_atoms": 0.067, "formation_energy_eV_per_atom": -0.166, "structure_is_by_analogy": true}], "energy_above_that_mixture_meV_per_atom": 3}, "structure": {"cell": {"a": 3.272, "c": 9.952}, "sites": [["Yb", "1a", 0, 0, 0], ["Zr", "2g", 0, 0, 0.3339], ["Ru", "1d", 0.5, 0.5, 0.5], ["Ru", "2h", 0.5, 0.5, 0.1829]], "relaxed_in": "r²SCAN", "before_relaxation": {"source": "a guess, made by putting other elements into another crystal's structure, and relaxing or resizing it with learned potentials", "space_group": "P4/mmm", "cell": {"a": 3.281, "c": 9.902}, "sites": [["Yb", "1a", 0, 0, 0], ["Zr", "2g", 0, 0, 0.3338], ["Ru", "1d", 0.5, 0.5, 0.5], ["Ru", "2h", 0.5, 0.5, 0.1825]]}}, "notes_on_the_results": {"notes": ["The formation energy is relative to fcc Yb, ω-Zr (lower in r²SCAN than its usual form) and hcp Ru.", "The relaxed crystal is itself among the listed phases, one built by analogy with a form of TmZr₂Ru₃.", "The magnetic order is undecided, since the lowest states are too close to rank with confidence."]}, "run_times": {"relaxation_and_ground_state": ["The learned potential PET-MAD, first guess at the structure, which DFT may not use (6 atoms): 10 s on 4 vCPUs (AMD EPYC).", "Our DFT code, r²SCAN single point, 8 runs (spin-polarised): from 26 s (6 atoms, 100 k-points) to 5.6 min (12 atoms, 144 k-points, light settings) on 4 vCPUs (Intel Xeon), summing to 16 min.", "Our DFT code, r²SCAN single point (24 atoms, 72 k-points, spin-polarised, light settings): 5.1 min on 16 vCPUs (Intel Xeon).", "Our DFT code, r²SCAN relaxation (6 atoms, 324 k-points, spin-polarised, 8 steps): 1.7 min on 16 vCPUs (Intel Xeon).", "Our DFT code, r²SCAN single point, 3 runs (light settings): from 5 s (6 atoms, 288 k-points) to 21 s (12 atoms, 144 k-points, spin-polarised) on 4 vCPUs (Intel Xeon), summing to 47 s.", "Our DFT code, r²SCAN single point, 6 runs (spin-polarised): from 14 s (12 atoms, 432 k-points) to 2.0 min (24 atoms, 216 k-points) on 16 vCPUs, summing to 4.5 min.", "Our DFT code, r²SCAN relaxation, 2 runs (spin-polarised, 4 steps): 51 s (12 atoms, 432 k-points) and 2.0 min (24 atoms, 216 k-points) on 16 vCPUs (Intel Xeon).", "Our DFT code, r²SCAN single point with band energies (24 atoms, 216 k-points, bands at 132 k-points, spin-polarised): 98 s on 16 vCPUs (AMD EPYC).", "Our DFT code, r²SCAN single point with density of states (24 atoms, 81 k-points, 648-point k-mesh for the density of states, spin-polarised): 4.5 min on 16 vCPUs (Intel Xeon).", "Our DFT code, r²SCAN+SOC single point with density of states (24 atoms, 81 k-points, 648-point k-mesh for the density of states): 6.3 min on 16 vCPUs (Intel Xeon).", "Together these used 8.2 vCPU-hours."]}}